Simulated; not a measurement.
{"formula": "TaC", "space_group": "Fm-3m", "property": "the elastic constants, and the bulk, shear and Young's moduli", "method": {"name": "small strains, starting from the crystal as relaxed in rVV10", "program": "VASP 6.6.1", "run_in": "rVV10", "as_run": ["VASP strained the relaxed crystal, in rVV10."], "in_general": "The cell is strained slightly along each independent direction, its atoms are relaxed, and the elastic constants are read from the stresses, in the ground state's own method and magnetic order. The moduli are Hill's means for a dense polycrystal at 0 K. They say how a perfect crystal gives at first, and nothing of when it yields or breaks. Our DFT code, VASP or ABINIT gives the forces and stresses, and our own scripts fit the constants to them. Outside our DFT code they also relax the atoms, and they correct VASP's stress for its cutoff."}, "notes": ["VASP strained the relaxed crystal, in rVV10."], "structure": {"cell": {"a": 4.506}, "sites": [["Ta", "4a", 0, 0, 0], ["C", "4b", 0.5, 0.5, 0.5]], "relaxed_in": "rVV10", "starting_structure": "a measured one from the Crystallography Open Database"}, "values": {"bulk_modulus_in_GPa": 314, "shear_modulus_in_GPa": 207, "Young's_modulus_in_GPa": 509}, "notes_on_the_results": {"notes": ["Elastic constants in GPa (atoms relaxed under strains of about 2%): C₁₁ = 693, C₁₂ = 124, C₄₄ = 167.", "A polycrystal, by Hill's mean: bulk modulus 314 GPa, shear modulus 207 GPa, Young's modulus 509 GPa, Poisson's ratio 0.23."]}, "run_times": {"this_calculation": ["The learned potential PET-OMat, finite-difference Hessian to precondition DFT's relaxation, 2 runs (2 atoms): 1 s each on 4 vCPUs (AMD EPYC).", "VASP, rVV10 relaxation in a fixed cell for the elastic constants, 2 runs (2 atoms, 26×26×26 k-mesh, 1 step): 83 s to 2.2 min each on 16 vCPUs (AMD EPYC).", "Together these used 58 vCPU-minutes."]}}